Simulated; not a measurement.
{"formula": "MnPtZn4", "space_group": "P2_1/m", "property": "relaxed structure and formation energy", "method": {"name": "r²SCAN", "program": "dft", "known_error": "On magnetic metals in our tests, it missed measured formation enthalpies by 0.08 eV per atom and volumes by 2% on average. Its competing phases and elements may have used any of our builds. Put on one zero, their energies agreed within 0.13 meV per atom in nine of ten, but about one magnetic run in fifty ended in another state."}, "notes": ["DFT took every step of the relaxation. No distortion of lower symmetry was looked for, except any that an order of spins or orbitals brings, so the crystal may be unstable against one.", "The values with spin–orbit coupling rest on a further run, with no atom moved and the spins started along c. All the others leave it out.", "The hull is built from a list of measured and predicted phases of these elements, in the same method. Most of those were relaxed by a learned potential and then loosely by DFT, which in a few left the potential's cell as it was.", "In our tests the cohesive energies of 22 transition metals missed by 0.4 eV per atom on average, and a compound carries its elements' errors in proportion.", "The states at the Fermi level are averaged over about 0.1 eV.", "A label such as Zn1 counts that element's sites, in the structure's order.", "The formation energy is relative to antiferromagnetic δ-Mn (lower in r²SCAN than its usual form), fcc Pt and hcp Zn.", "Our list of phases has no other structure of this formula, so none was compared.", "r²SCAN can give a metal moments that are too large, or that the real one lacks, and can choose the wrong order."], "caution": "Some of these results are doubtful; see the notes after them.", "values": {"formation_energy_eV_per_atom": -0.312, "energy_above_hull_meV_per_atom": 38, "cohesive_energy_eV_per_atom": 2.78, "band_gap_eV": 0.0, "states_at_fermi_level_per_eV_per_atom": 0.28, "unenhanced_sommerfeld_coefficient_mJ_per_K2_per_mol_of_atoms": 0.66, "density_g_per_cm3": 10.1, "volume_Å3_per_atom": 14.02, "magnetic_order": "antiferromagnetic", "kind_of_order_is_decided_in_this_method": true, "net_moment_μB_per_formula_unit": 0.0, "formation_energy_with_spin_orbit_eV_per_atom": -0.303, "band_gap_with_spin_orbit_eV": 0.0, "states_at_fermi_level_with_spin_orbit_per_eV_per_atom": 0.28, "dimensions_of_bonding": 3, "is_polar": false, "nearest_neighbours_Å": {"Zn–Zn": 2.46, "Mn–Pt": 2.66}, "neighbours": {"Mn": "2 Pt at 2.66 and 2.67 Å and 12 Zn at 2.76 to 2.89 Å", "Pt": "2 Mn at 2.66 and 2.67 Å and 12 Zn at 2.76 to 2.85 Å", "Zn1": "5 Zn at 2.46 to 2.68 Å, 3 Pt (1 at 2.76 and 2 at 2.80 Å) and 3 Mn (2 at 2.81 and 1 at 2.89 Å)", "Zn2": "5 Zn at 2.46 to 2.71 Å, 3 Mn (1 at 2.76 and 2 at 2.77 Å) and 3 Pt (2 at 2.82 and 1 at 2.85 Å)", "Zn3": "5 Zn at 2.46 to 2.68 Å, 3 Pt (2 at 2.77 and 1 at 2.79 Å) and 3 Mn (2 at 2.83 and 1 at 2.86 Å)", "Zn4": "5 Zn at 2.46 to 2.71 Å, 3 Mn (1 at 2.78 and 2 at 2.80 Å) and 3 Pt (2 at 2.79 and 1 at 2.82 Å)"}, "lowest_mixture_of_other_formulas": [{"formula": "MnPtZn2", "space_group": "Pmmn", "share_of_atoms": 0.462, "formation_energy_eV_per_atom": -0.493, "structure_is_from": "OQMD"}, {"formula": "Pt2Zn11", "space_group": "I-43m", "share_of_atoms": 0.333, "formation_energy_eV_per_atom": -0.306, "structure_is_by_analogy": true}, {"formula": "MnZn3", "space_group": "Pm-3m", "share_of_atoms": 0.205, "formation_energy_eV_per_atom": -0.101, "structure_is_from": "the Materials Project"}], "energy_above_that_mixture_meV_per_atom": 38, "lower_form_from_a_second_start": {"space_group": "P2_1/m", "cell": {"a": 5.476, "b": 4.386, "c": 8.072, "beta": 119.61}, "sites": [["Mn", "2e", 0.0829, 0.25, 0.2741], ["Pt", "2e", 0.5898, 0.25, 0.2809], ["Zn", "2e", 0.0833, 0.25, 0.6148], ["Zn", "2e", 0.0899, 0.25, 0.9504], ["Zn", "2e", 0.5836, 0.25, 0.612], ["Zn", "2e", 0.5843, 0.25, 0.9436]]}}, "structure": {"cell": {"a": 5.33, "b": 4.258, "c": 7.882, "beta": 109.85}, "sites": [["Mn", "2e", 0.1221, 0.25, 0.2416], ["Pt", "2e", 0.6278, 0.25, 0.2554], ["Zn", "2e", 0.0357, 0.25, 0.5839], ["Zn", "2e", 0.2062, 0.25, 0.9153], ["Zn", "2e", 0.5396, 0.25, 0.5845], ["Zn", "2e", 0.6985, 0.25, 0.9169]], "relaxed_in": "r²SCAN", "before_relaxation": {"source": "a calculated one from the Alexandria database", "space_group": "P2_1/m", "cell": {"a": 5.383, "b": 4.233, "c": 7.971, "beta": 108.5}, "sites": [["Mn", "2e", 0.1313, 0.25, 0.247], ["Pt", "2e", 0.6384, 0.25, 0.2643], ["Zn", "2e", 0.0459, 0.25, 0.5874], ["Zn", "2e", 0.1428, 0.25, 0.9156], ["Zn", "2e", 0.5568, 0.25, 0.5909], ["Zn", "2e", 0.646, 0.25, 0.9243]]}}, "notes_on_the_results": {"notes": ["The crystal's structure is within 0.1 Å of space group Cmcm.", "Started from a learned potential's guess instead, DFT relaxes the crystal into another form, with space group P2_1/m and 14.05 Å³ per atom, which is 19 meV per atom lower, and which the energy above the hull doesn't count. That form is antiferromagnetic, with moments of up to 3.82 μB within atomic spheres.", "Neighbours in that form: Mn has 10 Zn at 2.63 to 2.75 Å and 2 Pt at 2.73 and 2.75 Å [anticuboctahedron]. Pt has 10 Zn at 2.69 to 2.72 Å and 2 Mn at 2.73 and 2.75 Å [anticuboctahedron]. Zn1 has 3 Pt (2 at 2.69 and 1 at 2.71 Å), 6 Zn at 2.69 to 2.75 Å and 3 Mn (2 at 2.69 and 1 at 2.75 Å) [anticuboctahedron]. Zn2 has 3 Mn (1 at 2.63 and 2 at 2.70 Å), 8 Zn at 2.68 to 2.77 Å and 1 Pt at 2.72 Å [anticuboctahedron]. Zn3 has 6 Zn at 2.67 to 2.77 Å, 3 Pt (1 at 2.69 and 2 at 2.70 Å) and 3 Mn (2 at 2.71 and 1 at 2.75 Å) [anticuboctahedron]. Zn4 has 8 Zn at 2.67 to 2.74 Å, 3 Pt (2 at 2.70 and 1 at 2.71 Å) and 1 Mn at 2.72 Å [anticuboctahedron].", "The other values and the later notes are of the crystal, and not of that form.", "Its electrons could fill whole bands, but these overlap the next by at least 1.55 eV."]}, "run_times": {"relaxation_and_ground_state": ["The learned potential PET-OMat, first guess at the structure, which DFT may not use (12 atoms): 14 s on 4 vCPUs (AMD EPYC).", "r²SCAN single point, 2 runs (12 atoms, 60 k-points, spin-polarised): 26 to 27 s each on 4 vCPUs (Intel Xeon).", "r²SCAN single point, 36 runs (spin-polarised): from 8 s (12 atoms, 288 k-points, light settings) to 52 s (24 atoms, 144 k-points, light settings) on 16 vCPUs, summing to 15 min.", "r²SCAN relaxation, 8 runs (spin-polarised): from 11 s (12 atoms, 96 k-points, 6 steps) to 90 s (24 atoms, 120 k-points, 6 steps) on 16 vCPUs, summing to 5.5 min.", "r²SCAN single point with band energies (24 atoms, 280 k-points, bands at 216 k-points, spin-polarised): 2.2 min on 16 vCPUs (Intel Xeon).", "r²SCAN single point with density of states (24 atoms, 70 k-points, 560-point k-mesh for the density of states, spin-polarised): 3.3 min on 16 vCPUs (Intel Xeon).", "r²SCAN+SOC single point with density of states (24 atoms, 70 k-points, 560-point k-mesh for the density of states): 2.4 min on 16 vCPUs (AMD EPYC).", "Together these used 7.7 vCPU-hours."]}}